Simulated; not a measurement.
{"formula": "BeSnAsP", "space_group": "Cc", "property": "surface energy and band edges", "of": {"face": "(0 1 0)", "termination": "P, with Be at 0.13 Å beneath it as cut"}, "method": {"name": "r²SCAN on a slab, with HSE06 for the band edges that are marked so", "program": "dft", "known_error": "In our tests on ten faces, ionisation energies were on average 0.4 eV off in HSE06 and 0.8 in r²SCAN, and up to 1.1 and 1.7 too low (MgO), and seven faces' affinities 0.3 and 0.4 eV off on average, and up to 0.9 and 1.2; the surface energy is untested."}, "notes": ["The band edges are the crystal's own, and leave out the face's states in the gap.", "The cut breaks 4.6 Be–P (2.19 Å) and 4.6 Sn–As (2.60 Å) bonds per nm², for the two new faces together.", "The slab is bare and stoichiometric. A learned potential (PET-OMat) chose its cut and starting positions, from which r²SCAN relaxed it, with its middle held. A reconstruction may have been missed.", "The values leave out spin–orbit coupling."], "values": {"surface_energy_J_per_m2": 0.93, "ionisation_energy_eV": 5.22, "electron_affinity_eV": 4.21, "ionisation_energy_hse06_eV": 5.4, "electron_affinity_hse06_eV": 4.01, "gap_at_face_eV": 0.61, "empty_surface_states_below_conduction_bottom_eV": 0.4, "tensile_surface_stress_averaged_over_directions_N_per_m": 0.5, "outer_atoms_move_out_from_slab_middle_A": {"P": 0.03}}, "structure": {"cell": {"a": 7.8, "b": 7.793, "c": 6.754, "beta": 125}, "sites": [["Be", "4a", 0, 0.1161, 0], ["Sn", "4a", 0.0118, 0.3711, 0.4994], ["As", "4a", 0.354, 0.152, 0.2493], ["P", "4a", 0.406, 0.4002, 0.7498]], "relaxed_in": "r²SCAN", "starting_structure": "a calculated one from the Open Quantum Materials Database", "slab": {"atoms": 40, "thickness_A": 19.5, "surface_cell": {"a": 6.75, "b": 6.78, "gamma": 109.6}}}, "ground_state": {"method": "r²SCAN", "program": "dft", "energy_above_hull_meV_per_atom": 5, "magnetic_order": "none"}, "notes_on_the_results": {"notes": ["Another cut of this face gives 0.89 J/m².", "The remaining notes are on the crystal's structure and ground state.", "At its size, the gap in r²SCAN is typically 20 to 40% too narrow, by our tests, and can be under half the real one."]}, "run_times": {"this_property": ["The learned potential PET-OMat, first guess at the structure, which DFT may not use (8 atoms): 10 s on 4 vCPUs (AMD EPYC).", "The learned potential PET-OMat, screening and relaxations of candidate slabs, 5 runs (at most 128 atoms): from 55 s (1 face) to 3.6 min (13 faces) on 16 vCPUs, summing to 7.6 min.", "r²SCAN relaxation in a fixed cell (24 atoms, 9 k-points, cell with vacuum, 5 steps): 21 s on 16 vCPUs (AMD EPYC).", "r²SCAN single point (24 atoms, 25 k-points, cell with vacuum): 20 s on 16 vCPUs (AMD EPYC).", "r²SCAN single point, 3 runs (8 atoms): from 18 s (225 k-points) to 67 s (1,120 k-points) on 4 vCPUs, summing to 1.9 min.", "r²SCAN relaxation in a fixed cell, 7 runs (cell with vacuum): from 18 s (24 atoms, 9 k-points, 5 steps) to 54 s (64 atoms, 8 k-points, 7 steps) on 16 vCPUs (AMD EPYC), summing to 4.0 min.", "r²SCAN single point, 18 runs: from 12 s (16 atoms, 126 k-points) to 93 s (40 atoms, 80 k-points, cell with vacuum) on 16 vCPUs (AMD EPYC), summing to 11 min.", "r²SCAN single point, 7 runs: from 7 s (8 atoms, 63 k-points) to 23 s (24 atoms, 9 k-points, cell with vacuum) on 4 vCPUs (AMD EPYC), summing to 1.8 min.", "r²SCAN single point with band energies, 4 runs (cell with vacuum): from 51 s (40 atoms, 25 k-points, bands at 20 k-points) to 2.4 min (64 atoms, 18 k-points, bands at 22 k-points) on 16 vCPUs (AMD EPYC), summing to 5.0 min.", "r²SCAN single point with band energies, 2 runs (8 atoms, bands at 1 k-point): 8 s (45 k-points) and 12 s (100 k-points) on 4 vCPUs (AMD EPYC).", "HSE06 single point with band energies (8 atoms, 100 k-points, bands at 4 k-points): 31 s on 16 vCPUs (AMD EPYC).", "HSE06 single point, 4 runs (cell with vacuum): from 37 s (24 atoms, 9 k-points) to 2.0 min (48 atoms, 6 k-points) on 16 vCPUs (AMD EPYC), summing to 3.9 min.", "Together these used 9.0 vCPU-hours.", "These runs were for 6 cuts of its faces together."]}}